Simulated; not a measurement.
{"formula": "KBaB5O9", "space_group": "P2_1/c", "property": "the band gap in LAK, TASK, mTASK or HLE17, semilocal stand-ins for a hybrid", "method": {"name": "a meta-GGA made for gaps, starting from the crystal as relaxed in r²SCAN", "program": "VASP 6.6.1", "settings": {"functional": "TASK"}, "run_in": "TASK", "in_general": "Each meta-GGA is self-consistent on the ground state's structure and magnetic order, without spin–orbit coupling. Against measured gaps, our mean signed errors for s–p semiconductors and for insulators over 4.5 eV were: TASK +0.1 and −0.5 eV, mTASK +0.4 and +0.5, LAK −0.2 and −2.4, HLE17 −0.3 and −1.7, and r²SCAN −0.6 and −2.5. All were low for oxides with empty d shells, and TASK averaged −0.7 in oxides and fluorides. VASP gives the levels, and our own scripts find the band edges. Any check in GPAW calls Libxc through a wrapper of our own for LAK and HLE17, and makes some of its PAW files afresh."}, "structure": {"cell": {"a": 6.69, "b": 14.509, "c": 8.482, "beta": 104.49}, "sites": [["K", "4e", 0.0335, 0.0856, 0.3411], ["Ba", "4e", 0.4079, 0.7273, 0.4442], ["B", "4e", 0.0457, 0.1537, 0.8599], ["B", "4e", 0.0847, 0.2443, 0.6185], ["B", "4e", 0.2968, 0.5617, 0.729], ["B", "4e", 0.3313, 0.1155, 0.7288], ["B", "4e", 0.42, 0.548, 0.1739], ["O", "4e", 0.0078, 0.1848, 0.0156], ["O", "4e", 0.0147, 0.7305, 0.7604], ["O", "4e", 0.0912, 0.5744, 0.6964], ["O", "4e", 0.2456, 0.1891, 0.6038], ["O", "4e", 0.2595, 0.1299, 0.8733], ["O", "4e", 0.2828, 0.0256, 0.6529], ["O", "4e", 0.361, 0.6356, 0.1486], ["O", "4e", 0.3691, 0.0264, 0.2698], ["O", "4e", 0.4372, 0.6313, 0.7273]], "relaxed_in": "r²SCAN", "starting_structure": "a measured one from the Crystallography Open Database"}, "values": {"band_gap_in_TASK_in_eV": 7.8, "excess_of_the_least_direct_gap_over_the_band_gap_in_TASK_in_eV": 0.02}, "notes_on_the_results": {"notes": ["Band gap in TASK, by VASP, on the structure that r²SCAN gave: 7.80 eV, indirect, from a point near k = (0.34, 0, 0.08) to Γ. The least direct gap is 7.82 eV, at Γ. Here k is in the reciprocal axes of the conventional cell.", "Band gap in r²SCAN itself, by our DFT code in the ground state: 5.62 eV, indirect, from a point near k = (0.26, 0, 0.13) to Γ."]}, "run_times": {"this_calculation": ["VASP, TASK ground state and band-edge search (64 atoms, 12 k-points): 83 min on 16 vCPUs (AMD EPYC)."]}}